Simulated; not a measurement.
{"formula": "Hf6Fe5Zn", "space_group": "Immm", "property": "magnetic ground state among collinear orders", "method": {"name": "r²SCAN", "program": "dft", "known_error": "On metals of V to Ni other than oxides and halides in our tests, it told rightly whether a magnet has a net moment or is an antiferromagnet in 82 of 96, made strong magnets' net moments 14% too large on average, and gave moments to 13 of 22 that have no magnetic order. Its competing phases and elements may have used any of our builds. Put on one zero, their energies agreed within 0.13 meV per atom in nine of ten, but about one magnetic run in fifty ended in another state."}, "notes": ["The moments are spins alone, and a site's is that within a sphere whose radius is about 0.4 of its atom's shortest bond.", "A label such as Hf1 counts that element's sites, in the structure's order.", "The values with spin–orbit coupling rest on a further run, with no atom moved and the spins started along c. All the others leave it out.", "r²SCAN puts the magnetic metals Cr, Fe and Co too low in energy beside many of their compounds, so one that has been made can seem unstable, most of all where that element is among its competing phases.", "Plain r²SCAN's moments in the antiferromagnetic metals that we tested were about right where the measured ones are large, but 1 to 2 μB too high where those are about 2 μB or less. Plain r²SCAN also gives moments, small or large, to many metals that have no magnetic order."], "caution": "Some of these results are doubtful; see the notes after them.", "structure": {"cell": {"a": 4.501, "b": 6.288, "c": 13.494}, "sites": [["Hf", "4g", 0, 0.2414, 0], ["Hf", "8l", 0, 0.2538, 0.3302], ["Fe", "2b", 0, 0.5, 0.5], ["Fe", "4i", 0, 0, 0.1676], ["Fe", "4j", 0.5, 0, 0.336], ["Zn", "2c", 0.5, 0.5, 0]], "relaxed_in": "r²SCAN", "starting_structure": "a calculated one from the Alexandria database"}, "values": {"magnetic_order": "antiferromagnetic", "kind_of_order_is_decided_in_this_method": true, "net_moment_μB_per_formula_unit": 0.0, "site_moments_μB": {"Hf1": [0.06, -0.06], "Fe1": [1.32, -1.32], "Fe2": [1.23, -1.23], "Fe3": [1.13, -1.13]}, "with_spin_orbit": {"sizes_of_spin_moments_μB": {"Fe": {"from": 1.14, "to": 1.32}}}, "without_it_on_the_same_k_points": {"sizes_of_spin_moments_μB": {"Fe": {"from": 1.17, "to": 1.33}}}, "list_of_orders": [{"order": "spins opposed in half of the Fe1–Fe2 pairs at 3.17 Å, 1/4 of the Fe2–Fe3 pairs at 3.18 Å, all of the Fe3–Fe3 pairs at 4.42 Å, half of the Fe1–Fe3 pairs at 4.48 Å and all at 4.51 Å", "energy_meV_per_magnetic_atom": -5.7}, {"order": "the ground state's order (spins opposed in none of the Fe1–Fe2 pairs at 3.17 Å, half of the Fe2–Fe3 pairs at 3.18 Å, none of the Fe3–Fe3 pairs at 4.42 Å, all of the Fe1–Fe3 pairs at 4.48 Å and none at 4.51 Å)", "energy_meV_per_magnetic_atom": -5.1}, {"order": "parallel spins", "energy_meV_per_magnetic_atom": 0}, {"order": "spins opposed in all of the Fe1–Fe2 pairs at 3.17 Å, none of the Fe2–Fe3 pairs at 3.18 Å, none of the Fe3–Fe3 pairs at 4.42 Å, all of the Fe1–Fe3 pairs at 4.48 Å and all at 4.51 Å", "energy_meV_per_magnetic_atom": 9.6}]}, "ground_state": {"method": "r²SCAN", "program": "dft", "energy_above_hull_meV_per_atom": 82}, "notes_on_the_results": {"notes": ["By their coarse meshes of k-points, the list's energies can be several meV off.", "Spins are opposed in all of the Fe2–Fe3 pairs at 3.14 Å and in none of the Fe1–Fe2 pairs at 3.19 Å. The spins form alternating (010) layers, 3.1 Å apart.", "This is the lowest state found from 34 collinear starts. The list's distances and energies, per Fe, are from rougher runs with fewer k-points, on the structure relaxed from parallel spins. With the two compared states relaxed and with the full k-points, this state lies 9.6 meV per Fe below parallel spins. The order that is lowest in the list has no final run to set against this one, so the pattern of the opposed spins is in doubt. The list leaves out further states, from +6.7 up."]}}